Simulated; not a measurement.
{"formula": "RbAg2MnBr6", "space_group": "P1", "property": "relaxed structure and formation energy", "method": {"name": "r²SCAN+U+rVV10 (U = 1.7 eV on Mn)", "program": "dft", "known_error": "On oxides and halides with a U in our tests, it missed measured formation enthalpies by 0.03 eV per atom and volumes by 2% on average. Its competing phases and elements may have used any of our builds. Put on one zero, their energies agreed within 0.13 meV per atom in nine of ten, but about one magnetic run in fifty ended in another state."}, "notes": ["A learned potential took the relaxation's first steps, and DFT finished it. No distortion of lower symmetry was looked for, except any that an order of spins or orbitals brings, so the crystal may be unstable against one.", "The hull is built from a list of measured and predicted phases of these elements, in the same method. Most of those were relaxed by a learned potential and then loosely by DFT, which in a few left the potential's cell as it was.", "The energies of the metals with a U, and of O₂, F₂ and Cl₂, each have a shift that is fitted to measured formation enthalpies.", "The states at the Fermi level are averaged over about 0.1 eV.", "A label such as Ag1 counts that element's sites, in the structure's order.", "The formation energy is relative to bcc Rb, fcc Ag, Mn's fitted energy and solid Br₂.", "Our list of phases has no other structure of this formula, so none was compared.", "r²SCAN+U+rVV10 can choose the wrong magnetic order, or give one to a crystal that really has none."], "caution": "Some of these results are doubtful; see the notes after them.", "structure": {"cell": {"a": 7.389, "b": 7.117, "c": 7.157, "alpha": 67.9, "beta": 69.72, "gamma": 60.38}, "sites": [["Rb", "1a", 0, 0, 0], ["Ag", "1a", 0.264, 1.201, 0.3043], ["Ag", "1a", 0.6965, 0.7381, 0.7885], ["Mn", "1a", 0.6904, 0.458, 0.3996], ["Br", "1a", -0.0206, 0.4284, 0.5861], ["Br", "1a", 0.428, 0.7902, 0.5729], ["Br", "1a", 0.4649, 1.0723, 0.9598], ["Br", "1a", 0.4533, 0.4929, 0.182], ["Br", "1a", 0.9604, 0.5302, 0.0583], ["Br", "1a", 0.8789, 1.0308, 0.4895]], "relaxed_in": "r²SCAN+U+rVV10 (U = 1.7 eV on Mn)", "before_relaxation": {"source": "a calculated one from the Alexandria database", "space_group": "P1", "cell": {"a": 7.123, "b": 7.159, "c": 7.44, "alpha": 72.44, "beta": 70.76, "gamma": 74.39}, "sites": [["Rb", "1a", 0, 0, 0], ["Ag", "1a", 0.4191, 0.8895, 0.3488], ["Ag", "1a", 0.7598, 0.6544, 0.8229], ["Mn", "1a", 0.7981, 0.3258, 0.4408], ["Br", "1a", 0.0106, 0.4076, 0.5969], ["Br", "1a", 0.5059, 0.5582, 0.6117], ["Br", "1a", 0.5092, 0.9529, 0.963], ["Br", "1a", 0.567, 0.229, 0.3207], ["Br", "1a", 0.9872, 0.489, 0.1011], ["Br", "1a", 0.9971, 0.9717, 0.4965]]}}, "values": {"formation_energy_eV_per_atom": -0.922, "energy_above_hull_meV_per_atom": 67, "band_gap_eV": 0.0, "states_at_fermi_level_per_eV_per_atom": 0.3, "unenhanced_sommerfeld_coefficient_mJ_per_K2_per_mol_of_atoms": 0.72, "density_g_per_cm3": 4.67, "volume_Å3_per_atom": 29.71, "magnetic_order": "ferromagnetic", "kind_of_order_is_decided_in_this_method": false, "net_moment_μB_per_formula_unit": 4.84, "dimensions_of_bonding": 3, "is_polar": true, "nearest_neighbours_Å": {"Mn–Br": 2.56, "Ag–Br": 2.61, "Rb–Br": 3.34}, "neighbours": {"Rb": "10 Br at 3.34 to 4.01 Å [1 more Br at 4.64 Å]", "Ag1": "6 Br (5 at 2.63 to 2.84 and 1 at 3.30 Å)", "Ag2": "6 Br at 2.61 to 3.18 Å [AgBr₆ octahedron, uneven bonds, angles 76 to 106°]", "Mn": "5 Br at 2.56 to 2.78 Å", "Br1": "2 Ag at 2.66 and 2.69 Å, 1 Mn at 2.78 Å and 1 Rb at 3.34 Å", "Br2": "1 Mn at 2.63 Å, 2 Ag at 2.72 and 2.76 Å and 1 Rb at 3.69 Å", "Br3": "2 Ag at 2.61 and 2.63 Å (147° apart) and 2 Rb at 3.62 and 3.83 Å", "Br4": "1 Mn at 2.59 Å, 2 Ag at 2.77 and 3.18 Å and 2 Rb at 3.67 and 4.01 Å", "Br5": "1 Mn at 2.63 Å, 2 Ag at 2.71 and 2.84 Å and 2 Rb at 3.36 and 3.81 Å", "Br6": "1 Mn at 2.56 Å, 2 Ag at 2.86 and 3.30 Å and 2 Rb at 3.37 and 3.96 Å"}, "shortest_distances_of_other_pairs_Å": {"Ag–Mn": 3.61}, "lowest_mixture_of_other_formulas": [{"formula": "RbAgBr3", "space_group": "Pm-3m", "share_of_atoms": 0.375, "formation_energy_eV_per_atom": -1.045, "structure_is_by_analogy": true}, {"formula": "Ag5Br6", "space_group": "C2/m", "share_of_atoms": 0.275, "formation_energy_eV_per_atom": -0.418, "structure_is_from": "Alexandria"}, {"formula": "MnBr2", "space_group": "P-3m1", "share_of_atoms": 0.225, "formation_energy_eV_per_atom": -1.26}, {"formula": "RbMnBr3", "space_group": "Pnma", "share_of_atoms": 0.125, "formation_energy_eV_per_atom": -1.585, "structure_is_by_analogy": true}], "energy_above_that_mixture_meV_per_atom": 67}, "notes_on_the_results": {"notes": ["The crystal's relaxation moved far from the starting structure.", "Through its 6 Br, Ag1 shares a face with 1 Mn, and corners with 6 Ag (Ag–Br–Ag 117 to 166°) and 2 Mn. Through its 6 Br, Ag2 shares edges with 2 Mn, and corners with 6 Ag (Ag–Br–Ag 117 to 166°) and 1 Mn. Through its 5 Br, Mn shares a face with 1 Ag, edges with 2 Ag, and corners with 3 Ag. That count leaves out Rb.", "The magnetic order is undecided, since the lowest states are too close to rank with confidence.", "Occupations of the d shells' natural orbitals, out of 1 for each spin, with U = 1.7 eV on Mn: Mn, majority 1.00 × 3, 0.99 × 2 and minority 0.11, 0.07, 0.04, 0.03, 0.02.", "The electrons with a U may settle in several states, and this is the lowest that a search found in this cell.", "The crystal comes out as a metal with its U, which suits insulators: a U favours moments, and an order of charges or orbitals that would open a gap can be missed."]}, "run_times": {"relaxation_and_ground_state": ["The learned potential PET-OMat, first guess at the structure, which DFT may not use (10 atoms): 10 s on 4 vCPUs (Intel Xeon).", "r²SCAN+U+rVV10 single point, 23 runs (spin-polarised): from 8 s (10 atoms, 36 k-points) to 3.8 min (20 atoms, 196 k-points) on 16 vCPUs, summing to 17 min.", "r²SCAN+U+rVV10 single point, 2 runs (10 atoms, 3×3×3 k-mesh, spin-polarised, light settings): 14 to 31 s each on 4 vCPUs.", "r²SCAN+U+rVV10 search for the lowest filling of the orbitals, 2 runs (10 atoms, 8 k-points, spin-polarised, light settings): 20 to 37 s each on 4 vCPUs.", "r²SCAN+U+rVV10 relaxation, 2 runs (10 atoms, spin-polarised): 95 s (150 k-points, 6 steps) and 2.4 min (60 k-points, 16 steps) on 16 vCPUs (Intel Xeon).", "r²SCAN+U+rVV10 single point with band energies (10 atoms, 392 k-points, bands at 421 k-points, spin-polarised): 2.3 min on 16 vCPUs (Intel Xeon).", "Together these used 6.3 vCPU-hours."]}}